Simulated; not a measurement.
{"formula": "BaAgAs", "space_group": "P6_3/mmc", "property": "Seebeck coefficient against doping and temperature", "of": {"carriers": "holes"}, "method": {"name": "Boltzmann equation at a constant relaxation time, on r²SCAN's bands with spin–orbit coupling and without rVV10", "program": "The DFT code and BoltzTraP2 26.3.1", "known_error": "In our tests on 18 doped crystals with gaps under 1 eV in r²SCAN, it missed 76 measured coefficients by 24 μV/K in the median, and nine in ten by under 100. Our checks add no k-points between the lines that a note describes, so a value can occasionally be off by several times what they show, above all where many bands cross near an edge, as in a supercell."}, "notes": ["The undoped values hang on the gap, and the coefficient above all on the assumption that electrons and holes have the same relaxation time. At 300 K they hold only for a perfect crystal, since a real one's defects can outnumber so few carriers.", "Each mass is that of one parabolic band with as many holes and the same conductivity or Seebeck coefficient. Those are of the holes alone, and count the undoped crystal's own among them.", "The values without an axis are for grains of all orientations side by side.", "While one sign of carrier conducts, the coefficient depends on how the relaxation time changes with energy, and not on its length. The second set of values has scattering in proportion to the density of states, which in doped crystals missed measurements by more, nearly always falling short, and sometimes had the wrong sign.", "Doping only moves the Fermi level in the static crystal's bands, which is crude at 10²¹ per cm³. Phonon drag and polarons are left out, and whether the crystal can be so doped or so heated isn't calculated."], "caution": "Some of these results are doubtful; see the notes after them.", "structure": {"cell": {"a": 4.607, "c": 8.91}, "sites": [["Ba", "2a", 0, 0, 0], ["Ag", "2c", "1/3", "2/3", 0.25], ["As", "2d", "1/3", "2/3", 0.75]], "relaxed_in": "r²SCAN+rVV10", "starting_structure": "a measured one from the Crystallography Open Database"}, "values": {"net_doping_per_cm3": [1e+18, 1e+19, 1e+20, 1e+21], "seebeck_coefficient_microvolt_per_K": {"300 K": [291, 155, 60, null], "600 K": [340, 258, 112, null], "900 K": [114, 253, 154, null]}, "seebeck_coefficient_with_scattering_by_density_of_states_microvolt_per_K": {"300 K": [188, 59, 28, null], "600 K": [225, 148, 54, null], "900 K": [125, 171, 79, null]}, "seebeck_coefficient_by_axis_microvolt_per_K": {"a": {"300 K": [289, 154, 61, null], "600 K": [342, 258, 113, null], "900 K": [117, 254, 155, null]}, "c": {"300 K": [323, 162, 53, null], "600 K": [322, 252, 100, null], "900 K": [83, 232, 136, null]}}, "conductivity_over_relaxation_time_1e18_per_ohm_m_s": {"300 K": [0.15, 1.2, 11, null], "600 K": [0.15, 1.2, 10, null], "900 K": [0.73, 1.3, 9.8, null]}, "conductivity_over_relaxation_time_by_axis_1e18_per_ohm_m_s": {"a": {"300 K": [0.22, 1.7, 15, null], "600 K": [0.21, 1.6, 15, null], "900 K": [1.0, 1.8, 14, null]}, "c": {"300 K": [0.033, 0.32, 2.6, null], "600 K": [0.037, 0.29, 2.4, null], "900 K": [0.18, 0.31, 2.1, null]}}, "undoped_seebeck_coefficient_microvolt_per_K": {"300 K": -90, "600 K": 70, "900 K": 77}, "undoped_seebeck_coefficient_with_scattering_by_density_of_states_microvolt_per_K": {"300 K": -367, "600 K": 28, "900 K": 109}, "undoped_seebeck_coefficient_by_axis_microvolt_per_K": {"a": {"300 K": -83, "600 K": 76, "900 K": 80}, "c": {"300 K": -177, "600 K": 10, "900 K": 46}}, "undoped_conductivity_over_relaxation_time_1e18_per_ohm_m_s": {"300 K": 0.00053, "600 K": 0.084, "900 K": 0.7}, "undoped_conductivity_over_relaxation_time_by_axis_1e18_per_ohm_m_s": {"a": {"300 K": 0.00073, "600 K": 0.11, "900 K": 0.96}, "c": {"300 K": 0.00012, "600 K": 0.022, "900 K": 0.17}}, "undoped_carriers_of_each_sign_per_cm3": {"300 K": 1500000000000000.0, "600 K": 4.3e+17, "900 K": 4.3e+18}, "fermi_level_below_the_valence_band_top_eV": {"300 K": [-0.01, 0.07, 0.23, null], "600 K": [-0.1, 0.02, 0.21, null], "900 K": [-0.11, -0.04, 0.18, null]}, "conductivity_mass_in_electron_masses": {"300 K": [0.18, 0.23, 0.26, null], "600 K": [0.23, 0.24, 0.27, null], "900 K": [0.26, 0.26, 0.29, null]}, "seebeck_mass_in_electron_masses": {"300 K": [0.2, 0.3, 0.44, null], "600 K": [0.33, 0.37, 0.45, null], "900 K": [0.4, 0.41, 0.46, null]}, "highest_power_factor_over_relaxation_time_1e10_W_per_m_K2_s": {"300 K": 4.4, "600 K": 13, "900 K": 23}, "doping_at_that_power_factor_per_cm3": {"300 K": 5e+19, "600 K": 9e+19, "900 K": 1e+20}, "seebeck_coefficient_at_that_power_factor_microvolt_per_K": {"300 K": 89, "600 K": 121, "900 K": 135}, "with_a_coefficient_of_at_least_100_microvolt_per_K": {"highest_power_factor_over_relaxation_time_1e10_W_per_m_K2_s": {"300 K": 4.3}, "doping_at_that_power_factor_per_cm3": {"300 K": 4e+19}, "seebeck_coefficient_at_that_power_factor_microvolt_per_K": {"300 K": 101}}, "gap_of_these_bands_eV": 0.36}, "ground_state": {"method": "r²SCAN+rVV10", "program": "dft", "energy_above_hull_meV_per_atom": 0, "magnetic_order": "none"}, "notes_on_the_results": {"notes": ["The undoped crystal's own electrons and holes change the coefficient by 10 μV/K or more up to 10¹⁸ per cm³ at 600 K and up to 10¹⁹ at 900 K, and the second set's often at heavier doping and lower temperature too. Those values hang on the gap, and on giving electrons and holes the same relaxation time. r²SCAN usually makes a gap too narrow. HSE06 gives these bands a gap of 0.65 eV.", "The bands have a gap of 0.36 eV, against a gap of 0.41 eV without spin–orbit coupling.", "Within 0.3 eV of their top, the valence bands have maxima at Γ (one valley) and at Γ (one valley, 0.09 eV lower).", "The sums count the calculated bands' states within 1.2 eV of the band edges, with BoltzTraP2's limit on the Fermi function's argument (fd._FD_XMAX) set to 60. For the second set, our script finds the mean squared velocity at each energy in bins of 0.005 meV, on up to eight randomly shifted k-meshes.", "BoltzTraP2 interpolated the bands from 210 k-points that symmetry leaves distinct, and misses further points near the edges by about 2 meV. The crystal's lattice planes lie up to 8.9 Å apart, so each k-point near a band edge was put on a line of 20 across the zone, at right angles to those planes. As a check, the sums were repeated with lines of half as many, and with a Fourier series that is smoother from one line to the next, each time with other random shifts. That changes the given tables of Seebeck coefficients and conductivities by 5% or less, with a coefficient's size taken as at least 86 μV/K and at most 500.", "A null Seebeck coefficient at one doping is where the Fermi level would lie over 0.5 eV beyond the gap, which wasn't calculated.", "The highest power factor is sought among the dopings of 10¹⁷ to 10²¹ per cm³ that give the coefficient the carriers' own sign, and leave the Fermi level within 0.5 eV of the gap. At 300 K its coefficient is under 100 μV/K in size, so the carriers' own conduction of heat would leave a poor thermoelectric.", "The remaining notes are on the crystal's structure and ground state.", "In r²SCAN+rVV10, a gap as narrow as this crystal's is often half the real one, or less."]}, "run_times": {"this_property": ["r²SCAN single point, 2 runs (6 atoms): 6 s (75 k-points) and 8 s (320 k-points) on 4 vCPUs (AMD EPYC).", "r²SCAN single point with band energies, 2 runs (6 atoms, 196 k-points): 8 s (bands at 3 k-points) and 19 s (bands at 76 k-points) on 4 vCPUs (AMD EPYC).", "r²SCAN+SOC single point with band energies, 2 runs (6 atoms, 196 k-points): 12 s (bands at 30 k-points) and 14 s (bands at 58 k-points) on 16 vCPUs (AMD EPYC).", "r²SCAN+SOC single point with band energies, 3 runs (6 atoms, 196 k-points): from 18 s (bands at 9 k-points) to 77 s (bands at 139 k-points) on 4 vCPUs, summing to 1.9 min.", "BoltzTraP2, band interpolation and Boltzmann transport, 3 runs (6 atoms, 7 bands): from 22 s to 30 s (both of those: 210 irreducible k-points) on 4 vCPUs (AMD EPYC), summing to 79 s.", "BoltzTraP2, band interpolation and search for valleys (6 atoms, 7 bands, 77 irreducible k-points): 9 s on 4 vCPUs (Intel Xeon).", "Together these used 23 vCPU-minutes."]}}